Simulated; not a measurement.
{"formula": "Mg2SnF6", "space_group": "P-31m", "property": "spin–orbit splittings at the band edges", "method": {"name": "r²SCAN with spin–orbit coupling", "program": "dft", "known_error": "In our tests on 11 semiconductors with no atom heavier than tellurium, r²SCAN's split-off energies were typically 5% under the measured ones (in Carrier and Wei, arXiv:cond-mat/0403409), while its gaps are usually too narrow, and its spin splittings have had only one test against measurement (Sakano et al., arXiv:1205.3005)."}, "notes": ["The bands, and so the gap, were made self-consistent with spin–orbit coupling, with no atom moved.", "The crystal has an inversion, which with time reversal keeps every level twofold, so no band's spins are split.", "Coordinates of k are in the reciprocal axes of the conventional cell.", "The remaining notes are on the crystal's structure and ground state.", "The gap of a halide in r²SCAN is typically 25 to 35% too narrow, by our tests."], "structure": {"cell": {"a": 5.255, "c": 5.095}, "sites": [["Mg", "2c", "1/3", "2/3", 0], ["Sn", "1b", 0, 0, 0.5], ["F", "6k", 0.3669, 0, 0.2109]], "relaxed_in": "r²SCAN", "starting_structure": "a calculated one from the Alexandria database"}, "values": {"r²SCAN_gap_without_the_coupling_eV": 4.65, "r²SCAN_gap_with_the_coupling_eV": 4.59, "valence_top_at": "near k = (0.67, −0.33, 0.17)", "conduction_bottom_at": "A", "valence_spin_splitting_meV": 0, "valence_spin_splitting_coefficient_α_eV_Å": 0, "conduction_spin_splitting_meV": 0, "conduction_spin_splitting_coefficient_α_eV_Å": 0}, "ground_state": {"method": "r²SCAN", "program": "dft", "energy_above_hull_meV_per_atom": 64, "magnetic_order": "none"}, "notes_on_the_results": {"notes": ["Without the coupling, neither edge is a threefold level that lies clear of the other bands, so no split-off energy is given."]}, "run_times": {"this_property": ["r²SCAN+SOC single point with band energies (9 atoms, 96 k-points, with a search for the band edges over many further k-points): 6 s on 16 vCPUs (AMD EPYC)."]}}